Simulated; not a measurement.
{"formula": "PrIr2Ge2", "space_group": "P4/nmm", "property": "orbital make-up of the electronic states", "method": {"name": "r²SCAN, with Löwdin's projections of the states", "program": "our DFT code", "known_error": "In our tests on 61 crystals, our DFT code and VASP agreed within 0.05 eV on a centre and 1 point on a share nine times in ten, but another choice of orbitals often changes a share by 10 to 60% of itself, and typically moves a centre by 0.1 eV, or by 0.3 for an early metal's d and 0.7 for a metal's p."}, "notes": ["Our DFT code projects the states on free atoms' orbitals, made orthogonal by Löwdin's method, and our own script averages over energy, so counts and shares are approximate.", "A shell's centre is the mean energy of the middle 80% of its filled states, over all its element's atoms, and its marks are the means around their 10% and 90% points. Its count includes its share of the bonds, so a formally empty shell has one too.", "Energies are from the Fermi level, and states are counted down to −12 eV, or −17 for Pr 5d, Ge 4s and Ge 4p. A shell may have gaps between its marks, so its centre is a mean and needn't be a level. Weight in a distant band can pull a mark far out, and the centre too.", "Densities of states are of both spins, and are converged to about 5%, except beside narrow peaks and in dips. Those at the Fermi level are averaged over about 0.1 eV, so beside a steep edge they take in its tail.", "The rest of the states lies in shells that aren't named, such as most elements' outer s, or in no orbital, as between the atoms. Most metals' empty p shells aren't projected on, so their neighbours' counts and shares take in part of that weight.", "The d shell of Pr is wide enough to take in part of the neighbours' states, so its weight in the filled states and at the Fermi level can be too high.", "These states are calculated without spin–orbit coupling, which would split Ir 5d.", "The remaining notes are on the crystal's structure and ground state.", "Pr is calculated as trivalent, with its 4f electrons held in the core, so their moment and levels are left out. Its PAW file is pslibrary's, regenerated with an added f projector that was set by agreement with VASP.", "The ground state's values with spin–orbit coupling are our DFT code's without it, plus the changes that VASP finds in r²SCAN, since our DFT code can't add it with our PAW files that hold 4f electrons in the core."], "values": {"filled_shells": {"Pr 5d": {"electrons_per_atom": 2.2, "centre_eV": -2.74, "lower_mark_eV": -8.0, "upper_mark_eV": -0.3}, "Ir 5d": {"electrons_per_atom": 8.1, "centre_eV": -3.0, "lower_mark_eV": -5.3, "upper_mark_eV": -1.3}, "Ge 4s": {"electrons_per_atom": 1.4, "centre_eV": -9.47, "lower_mark_eV": -11.0, "upper_mark_eV": -4.2}, "Ge 4p": {"electrons_per_atom": 2.7, "centre_eV": -3.96, "lower_mark_eV": -6.5, "upper_mark_eV": -0.8}}, "states_at_the_fermi_level_per_eV_per_atom": 0.51, "mean_states_per_eV_per_atom_in_ranges_from_the_fermi_level": {"−1.5 to 0 eV": 0.53, "−0.3 to 0 eV": 0.56, "0 to 0.3 eV": 0.39, "0 to 1.5 eV": 0.43}, "shares_at_the_fermi_level_percent": {"Ir 5d": 36, "Ge 4p": 27, "Pr 5d": 26, "Ge 4s": 3, "the rest": 7}, "states_at_the_fermi_level_per_eV_per_atom_of_its_element": {"Pr 5d": 0.67, "Ir 5d": 0.46, "Ge 4s": 0.044, "Ge 4p": 0.34}}, "structure": {"origin_choice": 2, "cell": {"a": 4.277, "c": 10.078}, "sites": [["Pr", "2c", 0.25, 0.25, 0.2552], ["Ir", "2a", 0.75, 0.25, 0], ["Ir", "2c", 0.25, 0.25, 0.6258], ["Ge", "2b", 0.75, 0.25, 0.5], ["Ge", "2c", 0.25, 0.25, 0.8693]], "relaxed_in": "r²SCAN", "starting_structure": "a calculated one from the Materials Project"}, "ground_state": {"method": "r²SCAN", "program": "our DFT code", "energy_above_hull_meV_per_atom": 0, "magnetic_order_without_4f_moments": "none"}, "notes_on_the_results": {"notes": ["Within 1.5 eV of the Fermi level the density of states, per eV and atom and averaged over about 0.1 eV, is highest (0.58) at −0.40 eV. Within 1.5 eV of the Fermi level it is lowest (0.34) at +0.40 eV."]}, "run_times": {"this_property": ["Our DFT code, r²SCAN single point with density of states (10 atoms, 256 k-points, 1,575-point k-mesh for the density of states): 17 s on 16 vCPUs (AMD EPYC)."]}}